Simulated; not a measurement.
{"formula": "Ca2LaNi2", "space_group": "C2/c", "property": "plasma frequency and Fermi velocity", "method": {"name": "r²SCAN", "program": "The DFT code and BoltzTraP2 26.3.1", "known_error": "In our tests on 28 metals, its plasma frequencies missed the measured ones by 13% in the median and were mostly too high, most of all in the magnets Fe and FeSn, at 1.7 and 2.6 times the measured."}, "notes": ["BoltzTraP2 interpolated the bands from 1690 irreducible k-points. The sums over the Fermi surface are at 300 K, without spin–orbit coupling. The plasma frequency is Drude's, unscreened. All electrons are taken to have one mean free path λ, which isn't calculated. Correlations that make electrons heavier are left out."], "structure": {"cell": {"a": 13.425, "b": 5.93, "c": 7.264, "beta": 116.82}, "sites": [["Ca", "8f", 0.2001, 0.0849, 0.2868], ["La", "4e", 0, 0.6396, 0.25], ["Ni", "8f", 0.0366, 0.1509, 0.4341]], "relaxed_in": "r²SCAN", "starting_structure": "a calculated one from the Alexandria database"}, "values": {"plasma_frequency_eV": 2.09, "rms_fermi_velocity_1e5_m_per_s": 2.51, "resistivity_times_mean_free_path_1e-16_ohm_m2": 30.5, "lowest_plasma_frequency_eV": 1.92, "highest_plasma_frequency_eV": 2.2, "resistivity_times_mean_free_path_along_best_axis_1e-16_ohm_m2": 27.5, "resistivity_times_mean_free_path_along_worst_axis_1e-16_ohm_m2": 36.1}, "ground_state": {"method": "r²SCAN", "program": "dft", "energy_above_hull_meV_per_atom": 88, "magnetic_order": "none"}, "notes_on_the_results": {"notes": ["The plasma frequency is 2.20 eV along b, 2.15 at 10° from [10−1] and 1.92 at 26° from [101], with a root mean square of 2.09. On their own k-mesh, these sums have 0.68 states per eV and atom at the Fermi level.", "The resistivity times λ is 27.5 × 10⁻¹⁶ Ω m² along b, 29.3 at 6° from [10−1] and 36.1 at 27° from the normal to the ab plane, with a harmonic mean of 30.5."]}, "run_times": {"this_property": ["r²SCAN single point with band energies, 8 runs (10 atoms, 200 k-points): from 14 s (bands at 88 k-points) to 32 s (bands at 320 k-points) on 16 vCPUs, summing to 3.6 min.", "BoltzTraP2, band interpolation and Boltzmann transport, 4 runs (10 atoms): from 5 s (6 bands, 88 irreducible k-points) to 20 s (7 bands, 1,690 irreducible k-points) on 4 vCPUs (AMD EPYC), summing to 36 s.", "Together these used 60 vCPU-minutes."]}}